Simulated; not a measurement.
{"formula": "MgTiW(PO4)3", "space_group": "Cc", "property": "lattice thermal conductivity", "of": {"temperature_K": 300}, "method": {"name": "the phonons' Boltzmann equation with three-phonon, four-phonon and isotope scattering but none by spins, and wave-like tunnelling between branches, on forces from r²SCAN+U", "program": "The DFT code, phono3py 4.13 and FourPhonon 1.3, with our own scripts for the force constants", "known_error": "Our test against measurement left out runs that failed such a check."}, "notes": ["The crystal is taken as perfectly ordered, and any mixing of its elements on one kind of site, as in a solid solution, would usually lower the conductivity, and greatly if their masses differ widely.", "The forces are those of the ferrimagnetic state that was calculated, at 0 K. Heat that the spins carry is left out, and so is their scattering of phonons. That scattering would lower the lattice's part, above all where the spins are disordered. In our test at 300 K, MnF₂, MnO and MnTe, and NiO and Fe₂O₃ with a U, came out at 0.7 to 1.4 times their measured conductivities, but Cr₂O₃ at 3.4 times.", "An element's sites are numbered in the order in which the structure lists them.", "Wavevectors q are in the reciprocal axes of the conventional cell.", "The values leave out spin–orbit coupling.", "The remaining notes are on the crystal's structure and ground state.", "The gap in r²SCAN+U may be too narrow, but a U on Mo or W can also open a gap in a crystal that is really a metal.", "The magnetic orders were compared without spin–orbit coupling, which is strong on W, and can change which is lowest.", "r²SCAN+U can choose the wrong magnetic order, or give one to a crystal that really has none.", "A U can give moments to a compound with one d electron that really has none, as it does the metal SrVO₃, and VO₂, whose ions really pair.", "With a U, an order of the d orbitals can distort a crystal far more than it really does."], "caution": "Some of these results are doubtful; see the notes after them.", "values": {"conductivity_W_per_m_K": null}, "structure": {"cell": {"a": 14.649, "b": 8.663, "c": 8.592, "beta": 124.04}, "sites": [["Mg", "4a", 0, 0.2499, 0], ["Ti", "4a", 0.1433, 0.2502, 0.8672], ["W", "4a", 0.3556, 0.248, 0.6494], ["P", "4a", 0.0991, 0.3971, 0.4637], ["P", "4a", 0.2466, 0.0476, 0.258], ["P", "4a", 0.3957, 0.3977, 0.0578], ["O", "4a", 0.0126, 0.3264, 0.2654], ["O", "4a", 0.0805, 0.4277, 0.9484], ["O", "4a", 0.0867, 0.3374, 0.6152], ["O", "4a", 0.1564, 0.1508, 0.102], ["O", "4a", 0.1942, 0.0504, 0.8323], ["O", "4a", 0.2089, 0.3483, 0.4952], ["O", "4a", 0.2837, 0.3602, 0.018], ["O", "4a", 0.3036, 0.0518, 0.6877], ["O", "4a", 0.3415, 0.151, 0.4122], ["O", "4a", 0.4067, 0.3463, 0.9003], ["O", "4a", 0.4164, 0.4233, 0.5712], ["O", "4a", 0.4821, 0.3271, 0.2505]], "relaxed_in": "r²SCAN+U (U = 1.4 eV on Ti and 3 eV on W)", "starting_structure": "a calculated one from the Alexandria database"}, "ground_state": {"method": "r²SCAN+U", "program": "dft", "energy_above_hull_meV_per_atom": 35, "magnetic_order": "ferrimagnetic", "kind_of_order_is_decided_in_this_method": false}, "notes_on_the_results": {"notes": ["Those differ slightly, which adds to the error of any difference between the runs, and can by itself fail a check.", "The conductivity isn't settled, since the fitted force constants miss the cubic forces by 25.1%, where the limit is 25%. That is a failure of the fit, which in a magnet or a metal can come of the electrons changing their state as the atoms move.", "The solution itself came to 1.93 W/(m K), as a mean over directions. That and the figures below may be far off, and count as no values. The force constants were fitted to the forces in 138 randomly displaced supercells, with Born charges found by perturbation theory with PBEsol+U, on the crystal as relaxed in that, with a U of 4 eV on Ti and 6.2 eV on W.", "By direction, the solution came to 1.86 W/(m K) along a, 1.90 along b and 1.89 along c, and its principal values are 1.82, 1.90 and 2.08. The lowest lies 25° from a.", "The heat capacity is 2.17 MJ/(m³ K). In displacements as large as classical thermal motion's, the cubic forces are 14% of the harmonic ones. The strongest bonds set that figure, which says little of a loosely held atom. Over all the modes, most of which carry little heat, the phonons' widths are on average 2.9% of their frequencies. Four-phonon collisions make 14% of the scattering of those that carry the heat.", "Half of the heat is carried by phonons below 55 cm⁻¹, and nine tenths below 193, in a spectrum that reaches 1246 and whose widest gap runs from 692 to 869. Half is carried by free paths of over 18 nm, in modes that hold 0.47% of the heat capacity. Half is carried by phonons that are faster than 2.9 km/s, and half by those that live longer than 5.7 ps. These medians follow whichever modes still carry the heat, so more scattering can raise them.", "By frequency, in steps of 50 cm⁻¹ from zero, the shares of the heat are 40, 39, 7, 5, 3, 1 and 1%, with 4% above 350. By branch, counted from the lowest at each wavevector, the first 6 carry 26, 32, 13, 3, 3 and 1%, and the other 102 together 23%.", "These are the 8 modes with the largest shares of the heat on this mesh of 150 wavevectors, each with its number of equivalent wavevectors, its frequency, speed and lifetime, and their joint share: branch 1 at q = (1/3, 0, 0), ×2, 32 cm⁻¹, 3.4 km/s, 22 ps, 4.4%; branch 2 at q = (0, 0, 1/5), ×2, 33 cm⁻¹, 3.6 km/s, 18 ps, 4.1%; branch 3 at q = (0, 1/5, 0), ×2, 53 cm⁻¹, 6.0 km/s, 7.0 ps, 3.9%; branch 2 at q = (1/3, 0, 0), ×2, 32 cm⁻¹, 3.3 km/s, 19 ps, 3.6%; branch 2 at q = (1/3, 1/5, −1/5), ×4, 41 cm⁻¹, 3.1 km/s, 13 ps, 3.6%; branch 2 at q = (0, 1/5, 0), ×2, 28 cm⁻¹, 3.4 km/s, 19 ps, 3.4%; branch 1 at q = (1/3, 1/5, −1/5), ×4, 38 cm⁻¹, 3.1 km/s, 12 ps, 3.1%; branch 3 at q = (0, 0, 1/5), ×2, 62 cm⁻¹, 5.5 km/s, 5.8 ps, 3.0%. The modes nearest Γ also stand for the longer waves that the mesh misses, so their shares, and those of the lowest frequencies, depend on the mesh.", "It would be 16% higher without four-phonon scattering, the same with one isotope of each element, and the same by relaxation times, which treat every collision as resisting the flow. Tunnelling between modes gives 30% of it, or 0.58 W/(m K), which is left out of the shares of the heat above. Our own correction for the longest sound waves, which phono3py's mesh samples poorly, gives 14% of the conductivity. In grains of 100 nm, whose walls scatter every phonon, it is 1.65 W/(m K), or 85% as much. That includes 0.58 W/(m K) of tunnelling, which was calculated again with the walls' scattering added to the modes' widths. Of the heat in those grains, tunnelling aside, half is carried below 60 cm⁻¹ and nine tenths below 220, and the lowest three branches carry 64%. With tunnelling, the conductivity within such a grain is 1.56 W/(m K) along a, 1.65 along b and 1.62 along c. Tunnelling isn't calculated again for the mean values without four-phonon scattering and with one isotope of each element, but is held at 0.58 W/(m K).", "By the fitted force constants, the lowest optical mode at Γ is 79 cm⁻¹, with 62% of its kinetic energy on O (17% on O5 and 12% on O3), 20% on W and 12% on Ti; and the lowest mode of the waves that double the cell, at q = (1/2, 1/2, 0), is 56 cm⁻¹, with 50% of its kinetic energy on O, 30% on W and 11% on P. A mode can be low because its atoms are heavy, so these shares needn't show which atom is held most loosely.", "A separate calculation of its harmonic spectrum, by frozen waves, found no imaginary mode at its own wavevectors.", "The remaining notes are on the crystal's structure and ground state.", "The crystal's relaxation began in space group R3c with 36 atoms in the primitive cell, and didn't keep that symmetry.", "The lowest calculated mixture of competing phases rests on the fitted energy of W, with which that metal's compounds are usually off by 0.1 eV for each of its atoms, and seldom by over 0.3. Alloys and other metal-rich compounds of W are left out in r²SCAN+U, and one of them might lower the mixture.", "The magnetic order is undecided, since the lowest states are too close to rank with confidence.", "The gap depends on the order: in r²SCAN+U and on the same k-points, another state, with opposed spins and no net moment, has a gap that is 0.07 eV wider."]}, "run_times": {"this_property": ["Drawing of randomly displaced supercells: 6 s on 4 vCPUs (AMD EPYC).", "r²SCAN+U single point, 132 runs (spin-polarised): from 24 s (108 atoms, 4 k-points) to 23 min (180 atoms, 4 k-points) on 16 vCPUs, summing to 8.6 h.", "r²SCAN+U single point (108 atoms, 4 k-points, spin-polarised): 2.1 min on 32 vCPUs (Intel Xeon).", "r²SCAN+U single point, 8 runs (spin-polarised): from 4.0 min (108 atoms, 2×2×2 k-mesh) to 48 min (108 atoms, 4 k-points) on 16 vCPUs, summing to 2.1 h.", "r²SCAN+U single point, 5 runs (4 k-points, spin-polarised): from 49 min (144 atoms) to 2.6 h (180 atoms) on 32 vCPUs (Intel Xeon), summing to 8.7 h.", "r²SCAN+U single point, with its SCF unconverged, 5 runs (4 k-points, spin-polarised): from 16 min to 45 min (both of those: 180 atoms) on 16 vCPUs, summing to 2.7 h.", "PBEsol+U single point (36 atoms, 24 k-points, spin-polarised): 4.2 min on 4 vCPUs (Intel Xeon).", "PBEsol+U search for the lowest filling of the orbitals (36 atoms, 6 k-points, spin-polarised, light settings): 3.5 min on 4 vCPUs (Intel Xeon).", "PBEsol+U single point (36 atoms, 24 k-points, spin-polarised): 48 s on 4 vCPUs (Intel Xeon).", "PBEsol+U relaxation, 2 runs (36 atoms, spin-polarised): 24 s (96 k-points, 2 steps) and 25 s (24 k-points, 9 steps) on 16 vCPUs (AMD EPYC).", "PBEsol+U single point with band energies, 2 runs (36 atoms, 96 k-points, spin-polarised): 41 s (bands at 74 k-points) and 78 s (bands at 37 k-points) on 16 vCPUs.", "PBEsol+U DFPT permittivity and Born charges with their ground state (36 atoms, 36 k-points, 4×4×4 k-mesh for the field's response in a reduced basis, spin-polarised): 9.6 min on 16 vCPUs (Intel Xeon).", "phono3py and FourPhonon, phonon Boltzmann transport with three-phonon scattering and randomly sampled four-phonon processes, after a fit of force constants to given forces (36 atoms, 150 three-phonon q-points): 32 min on 32 vCPUs (AMD EPYC).", "Together these used 517 vCPU-hours."]}}